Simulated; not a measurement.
{"formula": "SiP", "space_group": "Cmc2_1", "property": "relaxed structure and ground state", "method": {"name": "r²SCAN", "program": "VASP 6.6.1", "in_general": "The crystal is relaxed with density functional theory in VASP, a plane-wave PAW code, using r²SCAN, a meta-GGA functional, with spin. DFT starts from a learned potential's guess (PET-MAD or PET-OMat) where that lies near the starting structure, and from the starting structure too where the guess goes far. A few collinear magnetic orders are tried wherever a moment survives, and the relaxation keeps the starting symmetry unless such an order lowers it. All this is at 0 K, for perfectly ordered crystals, without zero-point energy, spin–orbit coupling, a Hubbard U or long-range dispersion forces. VASP gives the energies, forces and stresses, and our own optimiser moves the atoms and the cell, with the stress corrected for the finite cutoff."}, "values": {"volume_Å3_per_atom": 21.81, "density_g_per_cm3": 2.25, "formation_energy_eV_per_atom": -0.181, "cohesive_energy_eV_per_atom": 4.22, "band_gap_eV": 1.68, "least_direct_gap_eV": 1.79, "magnetic_order": "none"}, "structure": {"cell": {"a": 3.521, "b": 20.527, "c": 14.486}, "sites": [["Si", "4a", 0, 0.0597, 0], ["Si", "4a", 0, 0.1705, 0.04], ["Si", "4a", 0, 0.2023, 0.6081], ["Si", "4a", 0, 0.2054, 0.4466], ["Si", "4a", 0, 0.4324, 0.9321], ["Si", "4a", 0, 0.4355, 0.0936], ["P", "4a", 0, 0.0006, 0.6335], ["P", "4a", 0, 0.1142, 0.3591], ["P", "4a", 0, 0.2309, 0.9066], ["P", "4a", 0, 0.3107, 0.636], ["P", "4a", 0, 0.3443, 0.181], ["P", "4a", 0, 0.4592, 0.404]], "relaxed_in": "r²SCAN", "starting_structure": "a measured one from the Crystallography Open Database", "before_relaxation": {"space_group": "Cmc2_1", "cell": {"a": 3.526, "b": 20.563, "c": 13.666}, "sites": [["Si", "4a", 0, 0.06, 0], ["Si", "4a", 0, 0.1707, 0.0422], ["Si", "4a", 0, 0.2019, 0.6147], ["Si", "4a", 0, 0.2048, 0.443], ["Si", "4a", 0, 0.4326, 0.9279], ["Si", "4a", 0, 0.4358, 0.0994], ["P", "4a", 0, 0.0003, 0.6423], ["P", "4a", 0, 0.1138, 0.3497], ["P", "4a", 0, 0.231, 0.9001], ["P", "4a", 0, 0.3104, 0.6447], ["P", "4a", 0, 0.3445, 0.1928], ["P", "4a", 0, 0.4588, 0.3975]]}}, "measured": ["Measured at an unlisted temperature: a = 3.526 Å, b = 20.563 Å and c = 13.666 Å (Li et al., CrystEngComm, 2017; COD 7229436). The relaxed volume is 5.7% larger. In the measured cell, the relaxed fractional coordinates put every atom within 0.15 Å of its measured place."], "notes_on_the_results": {"notes": ["Relaxed SiP: space group Cmc2_1, 24 atoms in the primitive cell, 21.81 Å³ per atom, 2.25 g/cm³", "Neighbours: Si1, Si2, Si3, Si4, Si5 and Si6 have 3 P at 2.26 to 2.30 Å and 1 Si at 2.34 to 2.35 Å [SiP₃, with angles of 101 to 115°]. P1, P2, P3, P4, P5 and P6 have 3 Si at 2.26 to 2.30 Å.", "The strongest bonds, judged by their lengths, form layers, and the shortest contact between those is P–P at 3.99 Å.", "Formation energy: −0.181 eV per atom, from Si (space group Fd-3m) and black P (space group Cmce; measured enthalpies usually start from red P or else from white P, which lies higher).", "Cohesive energy: 4.22 eV per atom, from free atoms. The elements' own are Si 4.67, P 3.40.", "Magnetism: no moments survive from a start with parallel spins.", "Band gap (r²SCAN): 1.68 eV, indirect, from a point near k = (0.08, 0.07, 0) to a point near k = (0.35, 0.93, 0). The least direct gap is 1.79 eV, at Γ. Here k is in the reciprocal axes of the conventional cell."]}, "run_times": {"this_calculation": ["VASP, r²SCAN single point (24 atoms, 10 k-points, spin-polarised, light settings): 6.3 min on 4 vCPUs (AMD EPYC).", "The learned potential PET-OMat, finite-difference Hessian to precondition DFT's relaxation, 2 runs (24 atoms): 12 s each on 4 vCPUs (Intel Xeon).", "VASP, r²SCAN relaxation, 2 runs (24 atoms): 4.2 min (10 k-points, 5 steps) and 4.5 min (81 k-points, 3 steps) on 16 vCPUs.", "VASP, r²SCAN single point with band energies (24 atoms, 20 k-points, bands at 123 k-points): 6.6 min on 16 vCPUs (Intel Xeon).", "Together these used 4.5 vCPU-hours."]}}